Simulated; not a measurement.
{"material": "amorphous SiO₂/largely crystalline HfO₂ with an oxide layer of 75% Be and 25% Sc", "family": "dipole layers between amorphous silica and largely crystalline hafnia", "design": {"dopant": "Sc", "codopant": "Be", "share": 75}, "added_cations_1e14_per_cm2": {"Be": 5.44, "Sc": 1.81}, "method": "Learned potentials made this structure. NEP89 quenched the two films, and PET-MAD relaxed them, and then, with every mass set to 25 u, melted the middle of the stack at 5000 K, held it at 3200 K for 4.5 ps, cooled it to 1400 K in 9 ps and then to 100 K, and relaxed it. r²SCAN at 500 eV (PAW, Γ point, dipole correction) then relaxed it for up to 12 steps, towards 0.12 eV/Å. Atoms tagged 0 stayed where the potentials put them, and those tagged 2 moved as one body. The undoped stacks' and crystalline oxides' values were calculated beforehand in the DFT code, with the same PAW files. A threshold shift is the vacuum step of a blank, which is the same stack with a layer of HfO₂, less this stack's.", "check_against_measurements": "This method missed its check: for six elements, differences between mean shifts were 0.32 V off, where 0.25 was allowed and predicting no change gives 0.44. That supports a large change's direction, and not its size. The other quantities are unchecked. No measured shift was compared for Be. Measured with Sc alone, in other stacks: −0.05 V for a whole film of its oxide, with fixed charge taken out (Adachi et al., ECS Transactions 11(4), 157, 2007).", "limits": "There is no silicon channel, gate metal or fixed charge, and the layer was put at the interface by hand. The potentials have no explicit long-range electrostatics. PET-MAD's energies favour large dipoles more than r²SCAN's do, so it probably exaggerates differences between layers. The slab's free faces can set its gap. The melt's height is fixed by an assumed volume for each oxide, which the added thickness mostly repeats.", "note": "This is one small glass. Its step scatters from glass to glass by 0.6 to 1.2 V, depending on the layer, so only the mean of many is a prediction. A state's shares are as the DFT code divides it among the atoms, and another division would give other shares.", "zero_of_the_shifts": "The blank only adds HfO₂ to HfO₂, which should shift nothing, yet its vacuum step lies 0.26 ± 0.05 V from that of the stack with no layer, for an unknown cause. So the zero of these shifts is unsure by about that much, and those from the blank were mostly more negative than the measured ones.", "threshold_shift_of_all_cells_V": {"mean": 0.051, "standard_error": 0.065, "cells": 128, "mean_from_the_stack_with_no_layer": 0.316}, "r2SCAN": {"vacuum_step_hafnia_less_silica_eV": -0.638, "slab_gap_eV": 3.913, "highest_filled_state_shares": {"Si": 0.0, "O": 0.95, "Hf": 0.05, "Sc": 0.0, "Be": 0.0}, "lowest_empty_state_shares": {"Si": 0.01, "O": 0.29, "Hf": 0.15, "Sc": 0.54, "Be": 0.01}, "threshold_shift_V": -1.384, "largest_force_left_eV_per_angstrom": 0.119, "dopants": {"Be": {"effective_coordination_number": 3.27, "oxygen_bond_angstrom": 1.583, "share_of_its_oxygens_on_Si": 0.62, "share_of_its_oxygens_on_Hf": 0.56}, "Sc": {"effective_coordination_number": 4.01, "oxygen_bond_angstrom": 2.035, "share_of_its_oxygens_on_Si": 0.38, "share_of_its_oxygens_on_Hf": 0.75}}, "Si_O_Si_bridges": 36, "oxygens_on_one_Si": 24, "O_O_bonds": 0}, "structure_from_the_learned_potentials": {"cell_angstrom": [10.5, 10.5, 28.0], "elements": "Si O Si O Si O Si Si O O O Si O Si O O O Si O O O O Si O Si O O O O Si O O O O O O Si Si Si Si Si O O O O O Si O O O O O O O O O Si O O O Si Si O O O Si O Si O O Si Si O O Hf Hf O O Hf O Hf O O O O Hf Hf O Hf O Hf O O Hf O O O O O Hf O Hf O O O O Hf O O O O Hf O O Hf O O Hf Hf O O Hf O Hf Hf O Hf O O O Hf O O O Hf O O O O O O Hf Hf O Sc Be O O O O O Be O O Be Be O O Be Sc Be", "tags": "01010000111111011111110110011001001011101000011110000010000101001101001012122112212112211222111221112121111122121111221112221212122122122212122211111111111111111", "positions_angstrom": [[3.743, 9.258, 7.292], [5.707, 9.124, 12.825], [0.996, 9.025, 6.451], [5.726, 3.809, 10.519], [5.669, 6.847, 7.458], [3.729, 0.395, 7.506], [1.188, 6.043, 6.131], [9.689, 3.949, 5.9], [1.026, 10.347, 18.095], [8.041, 7.857, 10.751], [8.056, 4.955, 11.325], [8.59, 0.205, 8.845], [1.426, 7.829, 10.375], [9.308, 3.932, 11.148], [6.398, 7.084, 8.883], [5.959, 0.759, 14.636], [3.122, 4.045, 10.422], [7.417, 8.616, 17.247], [10.431, 4.475, 10.036], [8.864, 0.04, 10.424], [6.13, 9.293, 16.533], [8.627, 2.515, 10.851], [3.985, 4.706, 6.253], [0.545, 2.299, 14.513], [2.668, 0.836, 11.365], [5.349, 4.508, 5.327], [6.988, 3.467, 7.161], [7.075, 0.902, 12.243], [3.293, 0.005, 12.62], [10.188, 5.199, 8.566], [9.614, 4.097, 7.527], [9.693, 0.872, 12.763], [8.946, 6.193, 8.85], [3.477, 3.138, 6.491], [1.556, 6.061, 12.243], [4.702, 2.614, 8.573], [2.134, 2.808, 14.862], [6.069, 5.22, 14.23], [4.354, 3.044, 10.08], [4.295, 1.884, 7.188], [6.439, 4.756, 11.58], [2.595, 9.152, 6.143], [4.532, 5.652, 7.503], [8.241, 4.316, 5.194], [0.747, 9.041, 8.061], [3.959, 1.648, 10.812], [1.873, 7.608, 11.939], [8.335, 9.067, 8.442], [7.392, 6.2, 14.071], [8.18, 1.117, 6.156], [0.695, 7.567, 5.784], [9.844, 1.242, 8.166], [0.072, 10.287, 5.962], [0.232, 5.026, 5.314], [7.21, 4.72, 18.314], [2.716, 5.594, 5.728], [6.854, 4.629, 6.009], [5.634, 1.477, 6.376], [7.288, 1.22, 8.567], [6.193, 4.109, 13.041], [9.772, 1.103, 6.514], [6.6, 10.394, 13.434], [5.046, 8.304, 6.956], [3.22, 8.6, 8.685], [9.479, 2.931, 16.823], [7.986, 7.557, 9.17], [6.85, 6.189, 6.519], [1.795, 9.01, 9.348], [0.929, 5.877, 7.742], [10.278, 2.436, 5.716], [8.557, 1.086, 11.614], [7.044, 1.832, 7.071], [4.475, 6.44, 17.082], [3.075, 2.997, 20.793], [5.494, 4.697, 17.363], [1.826, 6.489, 22.379], [5.929, 4.743, 22.803], [10.305, 3.647, 12.395], [2.949, 9.933, 18.711], [0.68, 4.74, 22.805], [1.827, 2.991, 22.379], [4.46, 2.932, 17.141], [8.324, 2.99, 20.793], [6.837, 1.766, 17.654], [4.782, 6.196, 14.06], [9.738, 8.239, 21.275], [7.076, 2.991, 22.38], [3.925, 10.272, 17.021], [3.034, 3.075, 18.665], [0.682, 8.24, 22.799], [4.489, 8.243, 21.275], [5.603, 9.993, 20.989], [4.344, 4.752, 19.132], [1.807, 4.152, 11.906], [6.219, 4.404, 15.579], [0.682, 1.241, 22.802], [8.323, 6.494, 20.792], [9.552, 1.374, 19.148], [2.634, 3.72, 13.608], [3.174, 6.575, 18.663], [3.122, 4.744, 22.751], [8.483, 6.44, 18.644], [0.352, 6.488, 20.989], [1.224, 2.488, 18.288], [10.152, 6.381, 17.178], [9.836, 7.946, 19.149], [5.367, 1.108, 16.523], [2.187, 8.064, 17.603], [0.354, 2.991, 20.989], [3.073, 9.99, 20.791], [4.136, 8.329, 19.189], [9.739, 4.739, 21.276], [1.912, 5.023, 18.519], [7.098, 7.917, 18.682], [8.32, 2.798, 18.52], [1.169, 8.765, 12.785], [8.373, 1.245, 22.751], [1.825, 9.99, 22.376], [0.074, 8.64, 17.441], [9.996, 4.714, 15.214], [3.7, 9.22, 14.564], [9.739, 1.242, 21.275], [5.931, 1.241, 22.804], [7.075, 6.492, 22.378], [9.255, 6.557, 15.138], [3.124, 8.241, 22.75], [0.392, 4.443, 17.341], [3.123, 1.243, 22.744], [8.748, 9.526, 17.172], [8.37, 4.742, 22.748], [4.489, 4.742, 21.276], [9.611, 4.579, 19.057], [8.374, 8.242, 22.751], [8.323, 9.993, 20.794], [7.428, 7.684, 12.577], [5.603, 2.992, 20.991], [3.074, 6.492, 20.792], [5.932, 8.244, 22.802], [5.868, 6.309, 11.736], [0.35, 9.99, 20.989], [10.411, 8.298, 15.415], [4.491, 1.241, 21.273], [7.077, 9.992, 22.38], [5.602, 6.493, 20.988], [4.291, 8.416, 16.223], [4.57, 6.673, 12.624], [7.916, 9.439, 13.707], [3.521, 7.75, 12.202], [1.962, 3.737, 16.17], [3.059, 1.473, 15.002], [3.843, 1.247, 19.144], [0.257, 2.035, 12.917], [1.993, 10.39, 10.209], [1.551, 1.903, 11.906], [4.055, 9.08, 12.976], [3.263, 0.186, 14.198], [7.851, 7.141, 16.525], [9.33, 7.417, 13.246], [0.374, 1.233, 18.411], [10.053, 9.261, 13.678], [9.962, 3.171, 15.319]]}, "structure_after_r2SCAN": {"cell_angstrom": [10.5, 10.5, 28.0], "elements": "Si O Si O Si O Si Si O O O Si O Si O O O Si O O O O Si O Si O O O O Si O O O O O O Si Si Si Si Si O O O O O Si O O O O O O O O O Si O O O Si Si O O O Si O Si O O Si Si O O Hf Hf O O Hf O Hf O O O O Hf Hf O Hf O Hf O O Hf O O O O O Hf O Hf O O O O Hf O O O O Hf O O Hf O O Hf Hf O O Hf O Hf Hf O Hf O O O Hf O O O Hf O O O O O O Hf Hf O Sc Be O O O O O Be O O Be Be O O Be Sc Be", "tags": "01010000111111011111110110011001001011101000011110000010000101001101001012122112212112211222111221112121111122121111221112221212122122122212122211111111111111111", "positions_angstrom": [[3.743, 9.258, 7.292], [5.764, 9.032, 12.821], [0.996, 9.025, 6.451], [5.804, 3.737, 10.497], [5.669, 6.847, 7.458], [3.729, 0.395, 7.506], [1.188, 6.043, 6.131], [9.689, 3.949, 5.9], [1.038, 10.097, 18.146], [8.068, 7.838, 10.75], [8.097, 4.91, 11.38], [8.588, 0.2, 8.84], [1.443, 7.793, 10.376], [9.352, 3.889, 11.16], [6.398, 7.084, 8.883], [6.022, 0.599, 14.692], [3.196, 3.98, 10.506], [7.407, 8.353, 17.279], [10.424, 4.447, 10.016], [8.878, 0.023, 10.408], [6.136, 9.04, 16.544], [8.64, 2.477, 10.899], [3.985, 4.706, 6.253], [0.581, 2.173, 14.504], [2.728, 0.773, 11.373], [5.349, 4.508, 5.327], [6.988, 3.467, 7.161], [7.12, 0.818, 12.284], [3.345, -0.08, 12.615], [10.188, 5.199, 8.566], [9.614, 4.097, 7.527], [9.741, 0.79, 12.751], [8.946, 6.193, 8.85], [3.477, 3.138, 6.491], [1.644, 5.987, 12.235], [4.702, 2.614, 8.573], [2.159, 2.653, 14.897], [6.052, 5.147, 14.235], [4.412, 2.986, 10.106], [4.295, 1.884, 7.188], [6.473, 4.693, 11.58], [2.595, 9.152, 6.143], [4.532, 5.652, 7.503], [8.241, 4.316, 5.194], [0.747, 9.041, 8.061], [4.025, 1.568, 10.801], [1.927, 7.541, 11.929], [8.324, 9.067, 8.43], [7.401, 6.088, 14.072], [8.18, 1.117, 6.156], [0.695, 7.567, 5.784], [9.844, 1.242, 8.166], [0.072, 10.287, 5.962], [0.232, 5.026, 5.314], [7.216, 4.464, 18.331], [2.716, 5.594, 5.728], [6.854, 4.629, 6.009], [5.634, 1.477, 6.376], [7.288, 1.22, 8.567], [6.149, 4.05, 13.026], [9.772, 1.103, 6.514], [6.659, 10.282, 13.458], [5.046, 8.304, 6.956], [3.22, 8.6, 8.685], [9.502, 2.722, 16.837], [7.988, 7.558, 9.169], [6.85, 6.189, 6.519], [1.796, 8.986, 9.355], [0.929, 5.877, 7.742], [10.278, 2.436, 5.716], [8.589, 1.029, 11.633], [7.044, 1.832, 7.071], [4.478, 6.202, 17.106], [3.072, 2.721, 20.834], [5.496, 4.455, 17.389], [1.823, 6.213, 22.42], [5.926, 4.467, 22.844], [10.37, 3.58, 12.387], [2.963, 9.662, 18.745], [0.676, 4.464, 22.847], [1.823, 2.715, 22.42], [4.49, 2.679, 17.175], [8.321, 2.714, 20.834], [6.866, 1.513, 17.685], [4.802, 6.174, 14.049], [9.735, 7.963, 21.316], [7.073, 2.715, 22.421], [3.929, 10.003, 17.05], [3.056, 2.809, 18.711], [0.679, 7.964, 22.84], [4.485, 7.967, 21.316], [5.6, 9.717, 21.031], [4.353, 4.497, 19.157], [1.881, 4.063, 11.992], [6.164, 4.307, 15.568], [0.678, 0.965, 22.843], [8.32, 6.218, 20.834], [9.575, 1.127, 19.173], [2.697, 3.612, 13.685], [3.19, 6.323, 18.692], [3.119, 4.468, 22.792], [8.473, 6.186, 18.687], [0.349, 6.212, 21.031], [1.251, 2.237, 18.308], [10.138, 6.159, 17.204], [9.842, 7.677, 19.194], [5.386, 0.849, 16.581], [2.186, 7.807, 17.65], [0.351, 2.715, 21.03], [3.07, 9.714, 20.832], [4.14, 8.063, 19.233], [9.736, 4.463, 21.317], [1.916, 4.776, 18.584], [7.087, 7.644, 18.708], [8.347, 2.548, 18.55], [1.218, 8.662, 12.819], [8.37, 0.969, 22.792], [1.822, 9.714, 22.417], [0.073, 8.401, 17.504], [9.983, 4.53, 15.217], [3.754, 9.094, 14.545], [9.736, 0.966, 21.316], [5.928, 0.965, 22.846], [7.072, 6.216, 22.419], [9.263, 6.371, 15.16], [3.12, 7.965, 22.791], [0.409, 4.235, 17.395], [3.12, 0.967, 22.785], [8.744, 9.255, 17.228], [8.367, 4.466, 22.789], [4.485, 4.466, 21.317], [9.62, 4.325, 19.093], [8.371, 7.966, 22.792], [8.32, 9.717, 20.835], [7.481, 7.582, 12.581], [5.599, 2.716, 21.032], [3.07, 6.216, 20.834], [5.928, 7.968, 22.843], [5.902, 6.245, 11.717], [0.347, 9.714, 21.03], [10.422, 8.099, 15.457], [4.488, 0.965, 21.315], [7.074, 9.716, 22.421], [5.599, 6.217, 21.029], [4.292, 8.175, 16.184], [4.618, 6.636, 12.596], [7.977, 9.328, 13.72], [3.574, 7.701, 12.15], [1.974, 3.558, 16.214], [3.06, 1.304, 15.025], [3.865, 0.977, 19.174], [0.311, 1.934, 12.915], [2.008, 10.358, 10.218], [1.622, 1.84, 11.929], [4.119, 9.0, 12.958], [3.283, 0.044, 14.2], [7.84, 6.896, 16.539], [9.362, 7.288, 13.264], [0.398, 0.987, 18.442], [10.098, 9.105, 13.741], [9.983, 2.998, 15.344]]}, "run_times": ["melt and quench of 2 cells with the learned potential PET-MAD, 64 runs (161 atoms): 1,920 to 4,810 s each on 4 vCPUs (AMD EPYC, Intel Xeon).", "r²SCAN relaxation, 128 runs (161 atoms): 111 to 1,269 s each on 16 vCPUs (AMD EPYC, Intel Xeon).", "HSE06 single point, 4 runs (161 atoms): 605 to 812 s each on 16 vCPUs (AMD EPYC, Intel Xeon)."]}